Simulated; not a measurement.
{"formula": "Li3LaI6", "space_group": "C2", "property": "refractive index and optical absorption", "method": {"name": "r²SCAN with spin–orbit coupling, by independent particles, with the shift that would give HSE06's gap without the coupling, and without excitons, local fields or phonons", "program": "dft", "known_error": "In our tests it missed 15 measured gaps of compounds of Tl, Pb or Bi by 0.4 eV on average, mostly too low, and eight refractive indices were 4% too high."}, "notes": ["Each transition is smeared by 0.1 eV, which limits how well an onset is placed.", "r²SCAN misplaces the f levels of La, so the transitions from or to them are unreliable.", "The onsets rest on HSE06's gap, which is too narrow in such halides, and leave out excitons, which lower a real edge and so take back part of that error. In our tests on five, that gap lay from 1.5 eV under the measured edge of absorption to 0.3 above it.", "The remaining notes are on the crystal's structure and ground state.", "The gap of a halide in r²SCAN+rVV10 is typically 25 to 35% too narrow, by our tests.", "With spin–orbit coupling a gap in r²SCAN+rVV10 is usually too narrow, so it needn't be nearer the real one than the gap without."], "structure": {"cell": {"a": 7.498, "b": 13.097, "c": 7.444, "beta": 109.73}, "sites": [["Li", "2a", 0, 0, 0], ["Li", "2a", 0, 0.3433, 0], ["Li", "2b", 0, 0.5095, 0.5], ["La", "2a", 0, 0.6691, 0], ["I", "4c", 0.2367, 0.1622, 0.2532], ["I", "4c", 0.2493, 0.4942, 0.2576], ["I", "4c", 0.2408, 0.3433, 0.7541]], "relaxed_in": "r²SCAN+rVV10", "starting_structure": "a calculated one, made by putting other elements into a structure from the Materials Project or the Crystallography Open Database and relaxing it with the learned potential PET-OMat"}, "values": {"refractive_index_at_long_wavelengths": 2.02, "electronic_permittivity": 4.1, "refractive_index_at_589_nm": 2.1, "refractive_index_at_589_nm_by_polarisation": {"perpendicular to the ab plane": 2.08, "along a": 2.1, "along b": 2.11}, "birefringence_at_long_wavelengths": 0.022, "birefringence_at_589_nm": 0.027, "abbe_number": 19, "onset_of_direct_absorption_at_1_per_μm_eV": 3.96, "onset_above_band_gap_eV": 0.27, "onset_of_direct_absorption_at_10_per_μm_eV": 4.31, "direct_absorption_at_589_nm_per_μm": 0, "efficiency_of_an_ideal_solar_cell_0.5_μm_thick_by_direct_absorption_percent": 0.1}, "ground_state": {"method": "r²SCAN+rVV10", "program": "dft", "energy_above_hull_meV_per_atom": 34, "magnetic_order": "none"}, "notes_on_the_results": {"notes": ["Every transition is moved up by 0.59 eV, which without the coupling would make the least direct gap 4.12 eV, as in HSE06. The coupling narrows r²SCAN's least direct gap by 0.38 eV, to 3.15 eV, which the shift makes 3.74 eV. It narrows r²SCAN's band gap by 0.36 eV, and the same change turns the 4.05 eV in HSE06 into 3.69 eV.", "The polarisations' onsets lie close together: their spread, from where one reaches 1 per μm to where all do, is 0.03 eV.", "Up to 11 eV, the mean ε₂, smoothed by 0.1 eV, has peaks of 3.8 at 4.9 eV and 7.0 at 7.4 eV.", "Without the coupling, by the same functional and shift, absorption would reach 1 per μm at 4.18 eV, which is 0.13 eV above its band gap of 4.05 eV; the index at 589 nm would be 2.09; the Abbe number would be 19.8; a film's efficiency would be 0.0%."]}, "run_times": {"this_property": ["r²SCAN single point, 2 runs (10 atoms): 14 s (3×3×3 k-mesh) and 16 s (5×5×5 k-mesh) on 4 vCPUs.", "r²SCAN single point with band energies (10 atoms, 3×3×3 k-mesh, bands at 77 k-points): 19 s on 16 vCPUs (Intel Xeon).", "r²SCAN single point with band energies (10 atoms, 3×3×3 k-mesh, bands at 15 k-points): 25 s on 4 vCPUs (Intel Xeon).", "HSE06 single point with band energies (10 atoms, 3×3×3 k-mesh, bands at 7 k-points): 29 s on 16 vCPUs (Intel Xeon).", "r²SCAN+SOC single point with band energies (10 atoms, 3×3×3 k-mesh, with a search for the band edges over many further k-points): 25 s on 16 vCPUs (Intel Xeon).", "r²SCAN+SOC single point with independent-particle optics (10 atoms, 36 k-points, 972-point k-mesh for the optics, 266 bands): 22 min on 16 vCPUs (Intel Xeon).", "r²SCAN single point with independent-particle optics (10 atoms, 36 k-points, 972-point k-mesh for the optics, 133 bands): 2.1 min on 16 vCPUs (Intel Xeon).", "r²SCAN single point with independent-particle optics (10 atoms, 60 k-points, 133 bands, k·p interpolation between the k-points): 3.7 min on 4 vCPUs (Intel Xeon).", "Together these used 7.1 vCPU-hours."]}}